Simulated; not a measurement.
{"formula": "CsInBr3", "space_group": "P-1", "property": "band gap under pressure", "method": {"name": "r²SCAN+rVV10, from cells of slightly less and more volume with the shape and atoms relaxed, at 0 K", "program": "dft", "known_error": "In our tests of r²SCAN on nine mostly stiff crystals without moments, the gap's dE/d ln V was on average 1.0 eV from the measured one and its dE/dP 7 meV per GPa, though a soft crystal's error per GPa can be many times that."}, "notes": ["The remaining notes are on the crystal's structure and ground state.", "The gap of a halide in r²SCAN+rVV10 is typically 25 to 35% too narrow, by our tests."], "caution": "Some of these results are doubtful; see the notes after them.", "values": {"gap_slope_with_pressure_meV_per_GPa": 102, "gap_slope_with_log_volume_eV": -0.91, "least_direct_gap_slope_with_log_volume_eV": -0.74, "hydrostatic_bulk_modulus_GPa": 8.9}, "structure": {"cell": {"a": 6.074, "b": 7.888, "c": 9.103, "alpha": 103.92, "beta": 95.96, "gamma": 100.98}, "sites": [["Cs", "2i", 0.1865, 0.1774, 0.3235], ["In", "2i", 0.3316, 0.3965, 0.8804], ["Br", "2i", 0.0401, 0.7487, 0.0412], ["Br", "2i", 0.2477, 0.5509, 0.6661], ["Br", "2i", 0.384, 0.1023, 0.6961]], "relaxed_in": "r²SCAN+rVV10", "starting_structure": "a calculated one from the Alexandria database"}, "ground_state": {"method": "r²SCAN+rVV10", "program": "dft", "energy_above_hull_meV_per_atom": 32, "band_gap_eV": 3.14, "magnetic_order": "none"}, "notes_on_the_results": {"notes": ["With 2% less and more volume (steps of 0.02 in ln V), and the shape and atoms relaxed, the pressure changes by +0.18 and −0.18 GPa, which is a bulk modulus of 8.9 GPa. Each 1% of volume changes a by 0.26%, b by 0.40% and c by 0.58%, and the angles too.", "The r²SCAN+rVV10 gap changes by +19 meV when squeezed and by −17 meV when stretched, so dE/d ln V is −0.91 eV and dE/dP is 102.1 meV per GPa.", "The least direct gap changes by +14 meV when squeezed and by −15 meV when stretched, so its dE/d ln V is −0.74 eV and its dE/dP is 82.7 meV per GPa.", "A slope of under 1 eV in the volume is within the method's error, so even its sign is unsure.", "The remaining notes are on the crystal's structure and ground state.", "Another structure of this formula, one built by analogy with a form of KInBr₃, in space group P-3, lies 23 meV per atom below the crystal."]}, "run_times": {"this_property": ["r²SCAN+rVV10 relaxation in a fixed cell, 11 runs (10 atoms, 112 k-points): from 15 s (1 step) to 88 s (5 steps) on 16 vCPUs (Intel Xeon), summing to 5.8 min.", "r²SCAN+rVV10 single point with band energies, 3 runs (10 atoms, 30 k-points, bands at 77 k-points): 11 to 13 s each on 16 vCPUs (Intel Xeon), summing to 37 s.", "Together these used 1.7 vCPU-hours."]}}